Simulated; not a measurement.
{"material": "amorphous SiO₂/largely crystalline HfO₂ with an oxide layer of 75% Ta and 25% B", "family": "dipole layers between amorphous silica and largely crystalline hafnia", "design": {"dopant": "Ta", "codopant": "B", "share": 25}, "added_cations_1e14_per_cm2": {"B": 1.81, "Ta": 5.44}, "method": "Learned potentials made this structure. NEP89 quenched the two films, and PET-MAD relaxed them, and then, with every mass set to 25 u, melted the middle of the stack at 5000 K, held it at 3200 K for 4.5 ps, cooled it to 1400 K in 9 ps and then to 100 K, and relaxed it. r²SCAN at 500 eV (PAW, Γ point, dipole correction) then relaxed it for up to 12 steps, towards 0.12 eV/Å. Atoms tagged 0 stayed where the potentials put them, and those tagged 2 moved as one body. The undoped stacks' and crystalline oxides' values were calculated beforehand in the DFT code, with the same PAW files. A threshold shift is the vacuum step of a blank, which is the same stack with a layer of HfO₂, less this stack's.", "check_against_measurements": "This method missed its check: for six elements, differences between mean shifts were 0.32 V off, where 0.25 was allowed and predicting no change gives 0.44. That supports a large change's direction, and not its size. The other quantities are unchecked.", "limits": "There is no silicon channel, gate metal or fixed charge, and the layer was put at the interface by hand. The potentials have no explicit long-range electrostatics. PET-MAD's energies favour large dipoles more than r²SCAN's do, so it probably exaggerates differences between layers. The slab's free faces can set its gap. The melt's height is fixed by an assumed volume for each oxide, which the added thickness mostly repeats.", "note": "This is one small glass. Its step scatters from glass to glass by 0.6 to 1.2 V, depending on the layer, so only the mean of many is a prediction. A state's shares are as the DFT code divides it among the atoms, and another division would give other shares.", "zero_of_the_shifts": "The blank only adds HfO₂ to HfO₂, which should shift nothing, yet its vacuum step lies 0.26 ± 0.05 V from that of the stack with no layer, for an unknown cause. So the zero of these shifts is unsure by about that much, and those from the blank were mostly more negative than the measured ones. This layer's mean shift is negative from the blank and positive from the stack with no layer, so the calculation doesn't show which way it moves a threshold.", "threshold_shift_of_all_cells_V": {"mean": -0.189, "standard_error": 0.071, "cells": 127, "mean_from_the_stack_with_no_layer": 0.075}, "r2SCAN": {"vacuum_step_hafnia_less_silica_eV": -0.202, "slab_gap_eV": 2.647, "highest_filled_state_shares": {"Si": 0.0, "O": 0.96, "Hf": 0.04, "Ta": 0.0, "B": 0.0}, "lowest_empty_state_shares": {"Si": 0.01, "O": 0.34, "Hf": 0.06, "Ta": 0.59, "B": 0.0}, "threshold_shift_V": -1.324, "largest_force_left_eV_per_angstrom": 0.077, "dopants": {"B": {"effective_coordination_number": 2.95, "oxygen_bond_angstrom": 1.371, "share_of_its_oxygens_on_Si": 0.17, "share_of_its_oxygens_on_Hf": 0.5}, "Ta": {"effective_coordination_number": 4.85, "oxygen_bond_angstrom": 1.932, "share_of_its_oxygens_on_Si": 0.32, "share_of_its_oxygens_on_Hf": 0.64}}, "Si_O_Si_bridges": 41, "oxygens_on_one_Si": 14, "O_O_bonds": 0}, "structure_from_the_learned_potentials": {"cell_angstrom": [10.5, 10.5, 30.0], "elements": "Si Si O O Si O Si O Si Si O O O O O O Si O O Si O O Si O O O O O Si O O O O Si O O Si Si O O Si O Si Si O O Si Si O O O O O O Si O O O O O O O Si O O Si O Si Si O O Si O O O Hf Hf O Hf Hf O Hf Hf O O O O O O Hf O O O O O O O O O Hf Hf O O O Hf Hf O O O Hf O O O O Hf O Hf O O Hf Hf O Hf Hf Hf Hf O O O O O Hf O Hf O O O O O Hf O O O Hf O O O O O Ta O B O O Ta O B O Ta O O O O O Ta Ta O O O Ta", "tags": "10101111000111100010000110110000000110011110001110101001110001100001000111221222111212212211122122212112111212222121112212112121112222112121112211111111111111111111111111", "positions_angstrom": [[10.044, 5.166, 11.094], [3.743, 7.962, 6.423], [2.898, 5.455, 12.798], [6.683, 7.696, 8.318], [10.343, 8.991, 14.55], [1.482, 8.103, 9.606], [7.194, 9.456, 11.714], [2.677, 5.601, 9.46], [7.82, 4.75, 7.476], [2.595, 2.684, 7.752], [5.491, 1.182, 6.589], [3.196, 0.317, 13.136], [1.719, 5.695, 15.531], [5.55, 1.748, 13.34], [6.261, 9.756, 10.432], [7.615, 5.301, 8.994], [2.109, 6.927, 8.732], [10.08, 1.79, 8.588], [6.171, 6.521, 10.779], [6.416, 6.373, 9.202], [4.412, 10.348, 8.551], [3.906, 3.559, 8.071], [4.159, 0.345, 7.015], [8.294, 0.154, 11.878], [6.212, 9.318, 13.006], [9.396, 4.462, 7.312], [3.264, 2.819, 12.518], [4.472, 1.049, 10.965], [6.806, 7.455, 6.706], [1.114, 6.364, 7.6], [6.284, 1.548, 9.086], [2.072, 2.208, 9.188], [2.573, 7.153, 5.571], [4.028, 4.717, 9.192], [5.128, 5.672, 8.539], [0.079, 3.784, 10.386], [10.369, 8.039, 9.715], [6.64, 1.864, 7.52], [7.368, 5.939, 6.45], [2.128, 8.018, 13.666], [9.294, 3.042, 16.252], [8.463, 5.291, 11.424], [9.913, 10.456, 11.729], [9.496, 8.738, 6.778], [3.752, 9.564, 6.123], [1.523, 3.654, 7.079], [4.168, 1.47, 12.484], [0.511, 2.269, 9.842], [4.388, 4.282, 10.726], [0.493, 5.216, 5.383], [8.015, 8.059, 11.499], [6.892, 3.44, 7.243], [0.264, 5.411, 12.554], [9.544, 8.254, 8.339], [1.056, 6.641, 6.008], [10.228, 6.491, 10.183], [10.111, 9.274, 10.679], [0.212, 1.258, 11.122], [3.296, 7.754, 7.987], [2.926, 1.389, 6.862], [8.011, 1.134, 7.123], [10.399, 9.922, 13.206], [3.914, 4.295, 12.285], [10.473, 7.84, 5.826], [5.292, 7.533, 6.09], [9.605, 1.288, 7.094], [10.063, 10.273, 6.713], [5.344, 0.41, 9.763], [0.107, 3.94, 6.375], [7.954, 8.522, 6.236], [10.096, 2.412, 5.986], [7.47, 6.532, 11.749], [3.357, 0.414, 15.954], [8.201, 0.155, 17.633], [1.928, 4.033, 22.8], [8.648, 0.532, 24.182], [6.629, 1.361, 17.229], [4.646, 7.538, 22.607], [3.401, 0.534, 24.192], [6.062, 2.283, 23.081], [6.358, 5.85, 20.999], [8.806, 5.799, 17.997], [3.279, 1.608, 17.664], [9.899, 4.036, 22.596], [9.132, 3.657, 17.806], [9.898, 0.535, 22.6], [4.697, 2.287, 24.558], [10.108, 1.083, 19.185], [4.647, 0.538, 22.604], [0.815, 5.784, 23.082], [5.166, 4.385, 13.319], [6.728, 8.12, 15.027], [1.159, 5.698, 20.926], [9.896, 7.535, 22.597], [1.927, 7.536, 22.802], [10.133, 7.362, 14.273], [9.945, 2.286, 24.556], [7.505, 9.285, 24.606], [7.504, 5.78, 24.611], [10.006, 2.98, 19.615], [6.062, 9.284, 23.084], [6.647, 5.001, 15.611], [4.003, 5.491, 17.027], [2.254, 2.284, 24.617], [0.381, 7.46, 19.79], [1.509, 0.441, 20.22], [3.984, 4.997, 19.802], [2.256, 9.285, 24.616], [4.667, 7.292, 19.442], [3.4, 7.534, 24.194], [7.177, 0.534, 22.79], [4.647, 4.041, 22.606], [1.927, 0.534, 22.804], [5.998, 3.133, 18.389], [0.814, 2.284, 23.085], [8.338, 3.775, 20.203], [6.435, 4.02, 20.234], [2.498, 6.549, 18.792], [9.946, 9.28, 24.556], [8.651, 7.53, 24.183], [10.34, 10.497, 17.366], [7.504, 2.282, 24.605], [4.856, 0.499, 20.439], [6.516, 7.607, 20.023], [0.813, 9.283, 23.085], [8.378, 5.85, 14.676], [7.177, 4.034, 22.791], [0.286, 6.026, 17.881], [1.212, 3.972, 18.979], [10.304, 1.815, 16.315], [7.174, 7.532, 22.798], [3.4, 4.034, 24.193], [9.946, 5.781, 24.553], [8.65, 4.031, 24.181], [6.733, 5.48, 18.38], [3.213, 10.019, 20.366], [4.697, 5.785, 24.568], [0.98, 2.385, 20.99], [2.254, 5.785, 24.613], [2.378, 4.03, 20.637], [5.889, 2.24, 20.955], [1.762, 0.454, 18.14], [4.699, 9.286, 24.562], [6.06, 5.782, 23.089], [6.256, 10.332, 16.062], [0.051, 8.757, 18.294], [2.569, 3.366, 17.026], [4.521, 8.722, 14.559], [6.094, 9.391, 20.834], [2.006, 5.152, 17.397], [9.215, 9.485, 15.641], [3.762, 6.327, 19.371], [8.892, 6.923, 19.644], [9.603, 4.456, 15.513], [6.332, 3.253, 14.298], [7.776, 2.476, 15.862], [5.846, 8.725, 14.178], [6.895, 8.304, 18.166], [5.581, 4.559, 17.103], [7.137, 6.438, 13.283], [1.123, 9.51, 15.471], [7.874, 3.899, 13.645], [5.046, 0.717, 18.37], [8.402, 6.932, 16.436], [7.502, 8.978, 16.565], [2.949, 9.727, 14.615], [0.739, 9.168, 20.85], [3.21, 2.122, 19.757], [5.265, 2.839, 16.076], [1.491, 6.298, 13.761]]}, "structure_after_r2SCAN": {"cell_angstrom": [10.5, 10.5, 30.0], "elements": "Si Si O O Si O Si O Si Si O O O O O O Si O O Si O O Si O O O O O Si O O O O Si O O Si Si O O Si O Si Si O O Si Si O O O O O O Si O O O O O O O Si O O Si O Si Si O O Si O O O Hf Hf O Hf Hf O Hf Hf O O O O O O Hf O O O O O O O O O Hf Hf O O O Hf Hf O O O Hf O O O O Hf O Hf O O Hf Hf O Hf Hf Hf Hf O O O O O Hf O Hf O O O O O Hf O O O Hf O O O O O Ta O B O O Ta O B O Ta O O O O O Ta Ta O O O Ta", "tags": "10101111000111100010000110110000000110011110001110101001110001100001000111221222111212212211122122212112111212222121112212112121112222112121112211111111111111111111111111", "positions_angstrom": [[10.085, 5.164, 11.048], [3.743, 7.962, 6.423], [2.994, 5.407, 12.742], [6.683, 7.696, 8.318], [10.472, 8.935, 14.468], [1.498, 8.122, 9.591], [7.246, 9.429, 11.683], [2.682, 5.605, 9.466], [7.82, 4.75, 7.476], [2.595, 2.684, 7.752], [5.491, 1.182, 6.589], [3.318, 0.266, 13.119], [1.793, 5.682, 15.453], [5.683, 1.69, 13.232], [6.316, 9.751, 10.401], [7.615, 5.301, 8.994], [2.109, 6.927, 8.732], [10.08, 1.79, 8.588], [6.197, 6.519, 10.784], [6.416, 6.373, 9.202], [4.412, 10.348, 8.551], [3.906, 3.559, 8.071], [4.159, 0.345, 7.015], [8.335, 0.131, 11.89], [6.272, 9.246, 12.966], [9.396, 4.462, 7.312], [3.362, 2.779, 12.535], [4.482, 1.015, 10.932], [6.806, 7.455, 6.706], [1.114, 6.364, 7.6], [6.284, 1.548, 9.086], [2.072, 2.208, 9.188], [2.573, 7.153, 5.571], [4.028, 4.717, 9.192], [5.128, 5.672, 8.539], [0.097, 3.787, 10.327], [10.386, 8.051, 9.704], [6.64, 1.864, 7.52], [7.368, 5.939, 6.45], [2.208, 7.979, 13.558], [9.457, 2.914, 16.05], [8.509, 5.284, 11.358], [9.952, 10.461, 11.711], [9.496, 8.738, 6.778], [3.752, 9.564, 6.123], [1.523, 3.654, 7.079], [4.257, 1.43, 12.463], [0.521, 2.27, 9.832], [4.423, 4.239, 10.692], [0.493, 5.216, 5.383], [8.074, 8.04, 11.436], [6.892, 3.44, 7.243], [0.325, 5.384, 12.492], [9.544, 8.254, 8.339], [1.056, 6.641, 6.008], [10.276, 6.496, 10.147], [10.132, 9.314, 10.624], [0.23, 1.279, 11.121], [3.296, 7.754, 7.987], [2.926, 1.389, 6.862], [8.011, 1.134, 7.123], [10.492, 9.894, 13.148], [4.014, 4.247, 12.267], [10.473, 7.84, 5.826], [5.292, 7.533, 6.09], [9.605, 1.288, 7.094], [10.063, 10.273, 6.713], [5.369, 0.389, 9.751], [0.107, 3.94, 6.375], [7.954, 8.522, 6.236], [10.096, 2.412, 5.986], [7.527, 6.517, 11.718], [3.51, 0.346, 15.902], [8.313, 0.1, 17.506], [2.071, 3.918, 22.62], [8.791, 0.417, 24.002], [6.761, 1.297, 17.061], [4.789, 7.423, 22.427], [3.544, 0.419, 24.012], [6.205, 2.169, 22.901], [6.418, 5.742, 20.828], [8.884, 5.635, 17.964], [3.416, 1.596, 17.59], [10.042, 3.922, 22.416], [9.303, 3.484, 17.612], [10.04, 0.42, 22.42], [4.84, 2.173, 24.378], [10.178, 1.043, 19.057], [4.79, 0.423, 22.424], [0.958, 5.669, 22.902], [5.3, 4.35, 13.243], [6.802, 8.038, 14.982], [1.293, 5.586, 20.747], [10.039, 7.421, 22.417], [2.07, 7.421, 22.622], [10.24, 7.32, 14.184], [10.088, 2.172, 24.376], [7.648, 9.17, 24.426], [7.648, 5.665, 24.431], [10.174, 2.947, 19.474], [6.205, 9.169, 22.904], [6.807, 4.905, 15.503], [4.11, 5.492, 16.869], [2.397, 2.17, 24.437], [0.499, 7.342, 19.63], [1.568, 0.304, 20.098], [4.038, 4.991, 19.566], [2.398, 9.17, 24.436], [4.756, 7.289, 19.3], [3.542, 7.42, 24.014], [7.32, 0.419, 22.61], [4.79, 3.927, 22.426], [2.07, 0.42, 22.624], [6.174, 3.091, 18.233], [0.957, 2.169, 22.905], [8.548, 4.012, 19.87], [6.62, 3.94, 20.068], [2.578, 6.58, 18.613], [10.089, 9.166, 24.376], [8.794, 7.416, 24.003], [10.451, 10.456, 17.258], [7.647, 2.167, 24.425], [5.033, 0.414, 20.275], [6.618, 7.516, 19.891], [0.956, 9.169, 22.905], [8.554, 5.766, 14.599], [7.32, 3.92, 22.611], [0.365, 5.899, 17.818], [1.376, 3.86, 18.818], [10.459, 1.678, 16.068], [7.317, 7.417, 22.618], [3.542, 3.919, 24.013], [10.089, 5.667, 24.373], [8.793, 3.917, 24.001], [6.783, 5.464, 18.24], [3.335, 10.032, 20.149], [4.84, 5.67, 24.388], [1.14, 2.283, 20.813], [2.397, 5.67, 24.433], [2.571, 3.924, 20.494], [6.144, 2.128, 20.77], [1.857, 0.496, 18.033], [4.842, 9.172, 24.382], [6.203, 5.667, 22.909], [6.389, 10.269, 15.914], [0.227, 8.728, 18.177], [2.758, 3.347, 16.871], [4.595, 8.589, 14.509], [6.226, 9.306, 20.683], [2.135, 5.106, 17.287], [9.338, 9.394, 15.556], [3.842, 6.338, 19.193], [8.993, 6.875, 19.509], [9.776, 4.327, 15.321], [6.495, 3.19, 14.176], [7.926, 2.372, 15.654], [5.918, 8.639, 14.139], [7.012, 8.262, 18.066], [5.673, 4.515, 16.958], [7.272, 6.41, 13.26], [1.249, 9.443, 15.393], [8.008, 3.85, 13.489], [5.2, 0.674, 18.226], [8.534, 6.793, 16.374], [7.626, 8.899, 16.464], [3.073, 9.668, 14.589], [0.877, 9.04, 20.714], [3.455, 2.17, 19.617], [5.404, 2.78, 15.942], [1.583, 6.266, 13.68]]}, "run_times": ["melt and quench of 2 cells with the learned potential PET-MAD, 64 runs (170 atoms): 2,229 to 7,857 s each on 4 vCPUs (AMD EPYC, Intel Xeon).", "r²SCAN relaxation, 128 runs (170 atoms): 117 to 1,176 s each on 16 vCPUs (AMD EPYC, Intel Xeon).", "HSE06 single point, 4 runs (170 atoms): 427 to 1,407 s each on 16 vCPUs (AMD EPYC, Intel Xeon)."]}